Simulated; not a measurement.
{"series": "Al(CH3CH(CH2)CH3)I2* (CH3CH(CH2)CH3 is isobutyl, C4H9), on the clean faces of conductors", "what_changes": "the face", "about": "These values are gathered from the members' own records, and the series may have further members that aren't given here. A pair of members is compared in the methods that have both. The methods disagree on it if two put it in opposite orders, each by more than any stated margin, and it's otherwise too close to tell if one is within that margin. Signs are counted likewise. A percentage is null where the mean size is within the margin. Agreement between methods doesn't show that they're right.", "quantities": [{"quantity": "the energy of Al(CH3CH(CH2)CH3)I2(g) → Al(CH3CH(CH2)CH3)I2*, in eV", "methods_and_checks": ["Plane-wave PAW DFT. rev-vdW-DF2 made the structures and vibrations, from starts that learned potentials proposed, and r²SCAN+rVV10, optB88-vdW and RPBE are single points on those structures. optB88-vdW is close kin to rev-vdW-DF2, so their agreement shows little, and RPBE has no dispersion, so it binds large fragments too weakly. A star marks what is adsorbed. Each fragment is alone in its cell on a clean face, where a film that grows is crowded and rough. Energies are electronic, with no zero-point energy unless they say so. Against 9 binding energies of H, O and small molecules on Ru, Rh and Ir, derived from measurements, the mean absolute error was 0.33 eV (29% of the mean size) in rev-vdW-DF2, 0.49 (43%) in r²SCAN+rVV10, 0.33 (29%) in optB88-vdW and 0.29 (25%) in RPBE. In rev-vdW-DF2, all of them were too strong. RPBE's error is mostly that of NH₃ and two alkanes, which it binds too weakly or not at all. In rev-vdW-DF2, 7 differences between them of over 0.2 eV (0.61 on average) were 25% off, and 100% had the right sign. So rev-vdW-DF2 missed our pass mark (0.2 eV and 25%, with differences under 50% off and 85% right in sign). Trends between faces are barely tested. No measured case had a halogen, a precursor or a large ligand, or was on Mo or a compound. In all 26 whole reactions that were checked against tabulated enthalpies (of metal halides, carbonyls and RuO₄), all four methods put the way from the gaseous precursor to the film too far uphill, by a mean 1.6 to 1.9 eV a molecule (47% to 57% of the mean size). Their spread doesn't show this error, and how it's shared among the steps is unknown."], "members": [{"member": "Al₃Sc(111)", "note": "In DFT 1 of its 5 starts didn't stay whole, and the lowest of those became Al(CH3CH(CH2)CH3)I* + I*, so this minimum may be a high and short-lived one, whose energy is no guide to how strongly the face binds it.", "rev-vdW-DF2": -2.45, "r²SCAN+rVV10": -2.48, "optB88-vdW": -2.49, "RPBE": -0.97}, {"member": "Al₃Ta(110)", "rev-vdW-DF2": -2.33, "r²SCAN+rVV10": -2.42, "optB88-vdW": -2.35, "RPBE": -0.97}, {"member": "Al₃Ti(110)", "note": "In DFT 2 of its 5 starts didn't stay whole, and the lowest of those became Al(CH3CH(CH2)CH3)I* + I*, so this minimum may be a high and short-lived one, whose energy is no guide to how strongly the face binds it.", "rev-vdW-DF2": -2.15, "r²SCAN+rVV10": -2.2, "optB88-vdW": -2.17, "RPBE": -0.84}, {"member": "γ-TiAl(110)", "note": "In DFT 4 of its 6 starts didn't stay whole, and the lowest of those became Al(CH3CH(CH2)CH3)I* + I*, so this minimum may be a high and short-lived one, whose energy is no guide to how strongly the face binds it.", "rev-vdW-DF2": -1.98, "r²SCAN+rVV10": -2.08, "optB88-vdW": -2.01, "RPBE": -0.84}, {"member": "η₂-CuAl(001)", "rev-vdW-DF2": -2.47, "r²SCAN+rVV10": -2.58, "optB88-vdW": -2.6, "RPBE": -1.15}, {"member": "θ-CuAl₂(001)", "rev-vdW-DF2": -2.1, "r²SCAN+rVV10": -2.07, "optB88-vdW": -2.24, "RPBE": -0.95}, {"member": "θ-CuAl₂(101)", "note": "In DFT 3 of its 5 starts didn't stay whole, and the lowest of those became Al(CH3CH(CH2)CH3)I* + I*, so this minimum may be a high and short-lived one, whose energy is no guide to how strongly the face binds it.", "rev-vdW-DF2": -1.93, "r²SCAN+rVV10": -2.17, "optB88-vdW": -1.99, "RPBE": -0.66}], "agreement": {"margin": 0.05, "all methods but RPBE": {"on_each_member's_sign": {"agree": 7, "disagree": 0}, "on_each_pair's_order": {"agree": 15, "disagree": 2, "too_close_to_tell": 4}}, "all methods": {"on_each_member's_sign": {"agree": 7, "disagree": 0}, "on_each_pair's_order": {"agree": 11, "disagree": 3, "too_close_to_tell": 7}}, "r²SCAN+rVV10 against rev-vdW-DF2": {"on_each_member's_sign": {"agree": 7, "disagree": 0}, "on_each_pair's_order": {"agree": 15, "disagree": 1, "too_close_to_tell": 5}, "mean_difference": -0.0843, "mean_absolute_difference_as_percent_of_the_mean_size": 4.2, "mean_absolute_difference_in_changes_between_members_as_percent_of_their_mean_size": 36.6}, "optB88-vdW against rev-vdW-DF2": {"on_each_member's_sign": {"agree": 7, "disagree": 0}, "on_each_pair's_order": {"agree": 18, "disagree": 0, "too_close_to_tell": 3}, "mean_difference": -0.0629, "mean_absolute_difference_as_percent_of_the_mean_size": 2.9, "mean_absolute_difference_in_changes_between_members_as_percent_of_their_mean_size": 21.9}, "RPBE against rev-vdW-DF2": {"on_each_member's_sign": {"agree": 7, "disagree": 0}, "on_each_pair's_order": {"agree": 14, "disagree": 0, "too_close_to_tell": 7}, "mean_difference": 1.29, "mean_absolute_difference_as_percent_of_the_mean_size": 58.6, "mean_absolute_difference_in_changes_between_members_as_percent_of_their_mean_size": 53.4}}}]}